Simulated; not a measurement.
{"formula": "LiPaCl5", "space_group": "C2/c", "property": "refractive index and optical absorption", "method": {"name": "r²SCAN+rVV10 by independent particles, moved to HSE06's gap, without excitons, local fields, phonons or spin–orbit coupling", "program": "dft", "known_error": "We have no test on magnets, and in our tests on 54 other crystals with direct gaps over 1.2 eV, it missed the refractive index measured below the gap by 3% on average."}, "notes": ["Spin–orbit coupling, which is left out, splits a partly filled f shell, and may change the gap and this spectrum markedly.", "The onsets share the error of HSE06's gap. We have no test on such magnets, and in our tests on four magnetic dioxides of actinides HSE06 missed the measured gap by 0.3 eV on average.", "Coordinates of k are in the reciprocal axes of the conventional cell.", "The remaining notes are on the crystal's structure and ground state.", "Few compounds of Pa have been made, so a missing competing phase is likelier than usual.", "A partly filled 5f shell has several states in r²SCAN, and a calculation can end in one that is up to 0.1 eV per atom above the lowest, with another gap and another ranking of the magnetic orders.", "r²SCAN puts the filled 5f levels of protactinium too high and the empty ones too low, so the real gap may be much wider than r²SCAN's, as it was by 1.5 to 2 eV in our tests of three dioxides.", "With spin–orbit coupling a gap in r²SCAN+rVV10 is usually too narrow, so it needn't be nearer the real one than the gap without.", "r²SCAN+rVV10 can choose the wrong magnetic order, or give one to a crystal that really has none."], "caution": "Some of these results are doubtful; see the notes after them.", "structure": {"cell": {"a": 10.344, "b": 9.012, "c": 10.196, "beta": 118.53}, "sites": [["Li", "4e", 0, 0.1549, 0.25], ["Pa", "4c", 0.25, 0.25, 0], ["Cl", "4e", 0, 0.6655, 0.25], ["Cl", "8f", 0.123, 0.3138, 0.1614], ["Cl", "8f", 0.1624, 0.0262, 0.4688]], "relaxed_in": "r²SCAN+rVV10", "starting_structure": "a calculated one from the Alexandria database"}, "values": {"refractive_index_at_long_wavelengths": 1.67, "electronic_permittivity": 2.78, "refractive_index_at_589_nm": 1.69, "refractive_index_at_589_nm_by_polarisation": {"at 55° from a": 1.66, "along b": 1.7, "at 26° from c": 1.7}, "birefringence_at_long_wavelengths": 0.035, "birefringence_at_589_nm": 0.038, "abbe_number": 43, "onset_of_direct_absorption_at_1_per_μm_eV": 4.72, "onset_above_band_gap_eV": 1.38, "onset_of_direct_absorption_at_10_per_μm_eV": 6.43, "direct_absorption_at_589_nm_per_μm": 0, "efficiency_of_an_ideal_solar_cell_0.5_μm_thick_by_direct_absorption_percent": 0.1}, "ground_state": {"method": "r²SCAN+rVV10", "program": "dft", "energy_above_hull_meV_per_atom": 71, "magnetic_order": "antiferromagnetic", "kind_of_order_is_decided_in_this_method": false}, "notes_on_the_results": {"notes": ["Every transition is moved up by 2.16 eV, which makes the least direct gap 3.34 eV, as in HSE06. That is also its band gap.", "The transition across r²SCAN+rVV10's least direct gap, at the zone-boundary point k = (0.5, 0.5, −0.5), is forbidden or nearly so: its Kane energy 2|p|²/m is under 0.01 eV. No transition at that point up to 3.0 eV higher has a mean Kane energy of 1 eV.", "Direct absorption that is under 1 per μm, but can still matter in a thick piece, begins at the least direct gap of 3.34 eV.", "Some polarisation reaches 1 per μm at 4.71 eV, and at 5.18 eV all of them do, a spread of 0.47 eV. The first polarisation lies at 21° from c and the last at 46° from a, 86° apart.", "Up to 10 eV, the mean ε₂, smoothed by 0.1 eV, has peaks of 0.28 at 5.3 eV, 2.0 at 7.2 eV and 4.1 at 8.8 eV.", "The shift exceeds the gap that it corrects, so the strength of the absorption near the edge is uncertain. Where that absorption is strong, the index is uncertain too, even at long wavelengths. In a magnet one shift for all transitions is crude, and those within an ion's own shell, which colour many such crystals, are missing. With Pa, spin–orbit coupling could lower the edge by anything from almost nothing to about 1.2 eV, and no value from this spectrum is corrected for that. If p, d or f levels of Pa form a band edge, spin–orbit coupling mixes them, which can brighten a weak or forbidden transition, though not one that parity forbids, and can shrink the spread between polarisations. r²SCAN+rVV10 misplaces the f levels of Pa, so the transitions from or to them are unreliable.", "The remaining notes are on the crystal's structure and ground state.", "The ground state's moments on protactinium are the spins alone, without the orbital moments that spin–orbit coupling brings. The real moments on protactinium, and their order, may be quite different, or they may vanish.", "The magnetic order is undecided, since the lowest states are too close to rank with confidence.", "The gap depends on the order: in r²SCAN+rVV10 and on the same k-points, another state, with a net moment of 1.0 μB per formula unit, has a gap that is 0.16 eV narrower."]}, "run_times": {"this_property": ["HSE06 single point with band energies, 2 runs (14 atoms, 18 k-points, spin-polarised): 4.6 min (bands at 4 k-points) and 6.0 min (bands at 6 k-points) on 16 vCPUs (Intel Xeon).", "PBEsol+U single point, 2 runs (14 atoms, 9 k-points, spin-polarised): 27 to 45 s each on 4 vCPUs (Intel Xeon).", "PBEsol+U search for the lowest filling of the orbitals (14 atoms, 9 k-points, spin-polarised, light settings): 81 s on 4 vCPUs (Intel Xeon).", "r²SCAN+rVV10 single point with independent-particle optics, 2 runs (14 atoms, 96 k-points, spin-polarised): 2.7 min (1 k-point for the optics, 47 empty bands) and 42 min (98 empty bands, k·p interpolation between the k-points) on 16 vCPUs (Intel Xeon).", "Together these used 15 vCPU-hours."]}}